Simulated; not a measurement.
{"formula": "V3Ir", "space_group": "Pm-3n", "property": "the formation energy and the cohesive energy", "method": {"name": "the RPA on formation and cohesion, starting from the crystal as relaxed in r²SCAN", "program": "VASP 6.6.1", "as_run": ["VASP calculated the energy by the RPA, with exact exchange, on r²SCAN's orbitals, for the structure that r²SCAN relaxed, and moved no atom."], "by_quantity": ["formation energy: RPA"], "in_general": "Exact exchange plus correlation in the random-phase approximation (RPA), on r²SCAN's orbitals, for the relaxed crystal, its elements and most free atoms, without vibrations. It takes metals and magnets. In our tests it missed 41 measured formation enthalpies by 0.05 eV per atom on average, and r²SCAN by 0.07. Twelve light insulators' cohesive energies were 0.1 to 0.4 eV per atom below the measurements in Goldzak et al. (2022). VASP gives the exchange and correlation energies. In a second check, our DFT code repeats them for the crystal and most elements, but no free atom. Our own scripts combine and extrapolate runs with several cutoffs, k-meshes, boxes and frozen cores.", "caveats": ["The error is judged from the changes with the k-mesh and from tests against a second program. It leaves out the RPA's own error.", "The RPA's orbitals, r²SCAN's and not PBEsol's, were chosen here partly because they matched measured energies and volumes slightly better, in tests that may have included this crystal."]}, "notes": ["VASP calculated the energy by the RPA, with exact exchange, on r²SCAN's orbitals, for the structure that r²SCAN relaxed, and moved no atom.", "The error is judged from the changes with the k-mesh and from tests against a second program. It leaves out the RPA's own error. Between two forms of one formula the elements cancel, which usually leaves an error of 0.01 to 0.025 eV per atom. The calculations went as far as 64 k-points for V₃Ir."], "structure": {"cell": {"a": 4.756}, "sites": [["V", "6c", 0.25, 0, 0.5], ["Ir", "2a", 0, 0, 0]], "relaxed_in": "r²SCAN", "starting_structure": "a measured one from the Crystallography Open Database"}, "values": {"formation_energy_by_the_RPA_in_eV_per_atom": -0.52, "cohesive_energy_by_the_RPA_in_eV_per_atom": null}, "notes_on_the_results": {"notes": ["Formation energy by the RPA: −0.52 ± 0.03 eV per atom, from bcc V (space group Im-3m) and fcc Ir (space group Fm-3m), whose energies were found beforehand. Solid V and Ir are as r²SCAN+rVV10 relaxed them.", "r²SCAN itself gives a formation energy of −0.563 eV per atom.", "There is no cohesive energy by the RPA, since this set-up has no energy for a free atom of V. r²SCAN itself gives a cohesive energy of 5.85 eV per atom."], "on_the_method": {"uncertainty_of_the_calculation": {"formation energy": "0.03 eV per atom"}}}, "run_times": {"this_calculation": ["Choice of k-meshes: 2 s on 4 vCPUs (AMD EPYC).", "VASP, r²SCAN ground state (8 atoms, 12×12×12 k-mesh): 8.5 min on 16 vCPUs (AMD EPYC).", "VASP, RPA@r²SCAN total energy with its ground state (8 atoms, 2×2×2 k-mesh, 460 eV cutoff, all bands, 307 eV response cutoff): 15 min on 32 vCPUs (Intel Xeon).", "VASP, RPA@r²SCAN total energy at reduced cutoffs with its ground state, 2 runs (8 atoms, 380 eV cutoff, bands to 220 eV, 150 eV response cutoff): 2.8 min (2×2×2 k-mesh) and 5.3 min (3×3×3 k-mesh) on 16 vCPUs (AMD EPYC).", "VASP, RPA@r²SCAN total energy at reduced cutoffs with its ground state (8 atoms, 4×4×4 k-mesh, 380 eV cutoff, bands to 220 eV, 150 eV response cutoff): 21 min on 32 vCPUs (Intel Xeon).", "Together these used 24 vCPU-hours."]}}